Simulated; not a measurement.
{"property": "adsorption energy", "adsorbate": "AlMe2Cl", "adsorbate_name": "chlorodimethylaluminium", "adsorbate_formula": "C2H6AlCl", "surface": "bare anatase TiO₂(101)", "series": ["Adsorption of the methylaluminium chlorides on bare anatase TiO₂(101), changing the number of Cl", "Adsorption of compounds of Al on bare anatase TiO₂(101), changing the ligands", "Adsorption of AlMe2Cl on bare oxides, changing the oxide", "Adsorption of AlMe2Cl on bare TiO₂ and SrTiO₃, changing the form and face"], "definition": "The energy of the slab with one adsorbate, less those of the relaxed clean slab and the free adsorbate, so that a negative one means binding. It has no zero-point, thermal or spin–orbit term.", "method": "Plane-wave PAW DFT, with a dipole correction and Gaussian smearing of 0.01 eV, extrapolated to none. r²SCAN+rVV10 relaxed the slabs at a cutoff of 570 eV with the Γ point. rev-vdW-DF2, RPBE-D3, HSE06-D3 and ωB97M-V are self-consistent single points on those structures, at 510 eV (570 for ωB97M-V). D3 is the dftd3 library's, with zero damping for RPBE and Becke–Johnson damping for HSE06. The free adsorbate is in a box, at Γ, relaxed from a conformer that the learned potential OrbMol chose. The DFT code's cutoffs are the middle of a smooth edge, and its single points have its search for lower electronic states. The slab's runs have no spin, and that with the adsorbate was tested for a magnetic state. Another of this case's structures may have a partly filled band, so this one and the clean slab also had single points with a Γ-centred 3×3 mesh. Those move its energy in r²SCAN+rVV10 only by 0.01 eV (0% of the first value), and the first mesh's values are kept. The lowest few structures were ranked again on the denser mesh, which gives the other relaxed structures' energies.", "slab": "The slab was cut from the bulk crystal, with 4 corrugated layers, of which the lowest is held. Its back is bare and relaxed. Its cell has 96 O and 48 Ti, and one adsorbate on one side, which is 0.86 per nm².", "search": "The learned potential PET-MAD with D3 and another learned potential proposed poses from 240 starts and 48 further moves. DFT took a few steps in 10 trials, and went on to relax 4. The search was for the whole molecule, and didn't look for its reactions, whose products may lie much lower. Starts were put in contact, so a barrier may lie between the gas and a structure here.", "known_errors": "Against 25 measured energies of small molecules on bare MgO, TiO₂ and ZnO, r²SCAN+rVV10 passed our check. It missed them by 0.12 eV on average (20% of their mean), always binding too strongly, and changes between like cases by 0.08 eV (23%). The other methods' errors in the energies were 9% in rev-vdW-DF2, 17% in RPBE-D3, 24% in HSE06-D3 and 19% in ωB97M-V. None of those adsorbates had Al or Cl, so this case counts as unchecked. In 76 adsorptions of molecules on silicon and, less often, its oxide and nitride, mostly weak ones, the mean differences from our values corrected to CCSD(T) were 8% (0.05 eV) for r²SCAN+rVV10, 10% for rev-vdW-DF2, 12% for ωB97M-V, 15% for RPBE-D3 and 17% for HSE06-D3. In 70 random cases, two searches that were at least as thorough as this one differed by over 0.05 eV in five (by up to 1.2 eV, or about 50%), and in a sixth only one of them found a minimum with the molecule whole. So a lower structure is missed in a few per cent or more. In 25 cases, 1.3 to 2 times the area moved the energy by 0.02 eV on average (1%), and 0.19 at most. In 27 cases on nine crystalline faces, a slab half as thick again moved it by 0.01 eV on average (1%) and 0.08 at most, but on rutile TiO₂(110) the thickness moved it by up to 0.3 eV (12%).", "notes": ["The energies count from a single molecule, but its vapour can be largely dimers or larger clusters, from which it would bind less strongly."], "adsorption_energy_eV": {"r²SCAN+rVV10": -2.13, "rev-vdW-DF2": -1.81, "RPBE-D3": -1.8, "HSE06-D3": -2.24, "ωB97M-V": -2.12}, "agreement": "The 5 functionals agree on the sign. They span 0.44 eV, or 21% of r²SCAN+rVV10's value.", "the_same_from_half_of_[AlMe2Cl]2_eV": {"r²SCAN+rVV10": -1.41, "rev-vdW-DF2": -1.17, "RPBE-D3": -1.23, "HSE06-D3": -1.53, "ωB97M-V": -1.43}, "log10_of_the_desorption_rate_per_s": {"about": "Only an estimate, which takes the binding energy for the barrier. Its prefactor of 1e16 per second is assumed, and could be off by two or three powers of ten. Each 0.1 eV of error in the energy is about another, and r²SCAN+rVV10 mostly binds too strongly, so the true rate is probably higher, and may lie outside the range. A reaction may come first.", "150 °C": {"r²SCAN+rVV10": -9, "range_over_the_functionals": [-11, -5]}, "300 °C": {"r²SCAN+rVV10": -3, "range_over_the_functionals": [-4, 0]}}, "in_r²SCAN+rVV10": {"geometry": {"about": "A bond here is a distance within 0.4 Å of the sum of two covalent radii, or 0.3 Å with H.", "binding": "Its Cl is bonded to 1 Ti of the surface; its Al is bonded to 1 O of the surface.", "bonds_to_the_surface": {"adsorbate Cl (which had bonds to 1 Al) to surface Ti (which had bonds to 5 O)": {"ang": [2.57], "bond_index_ICOBI": [0.35]}, "adsorbate Al (which had bonds to 2 C and 1 Cl) to surface O (which had bonds to 2 Ti)": {"ang": [1.84], "bond_index_ICOBI": [0.52]}}, "height_of_its_lowest_Cl_over_the_outermost_O_ang": 1.59, "its_most_changed_bonds_free_and_adsorbed_ang": {"Al–Cl": [[2.112, 2.285]], "Al–C": [[1.937, 1.972], [1.937, 1.947]]}, "angles_free_and_adsorbed_deg": {"at its bonded Al": [[116.4, 116.5, 127.1], [103.9, 108.6, 124.4]]}, "largest_move_in_the_slab_but_for_H_ang": {"Ti": 0.22}, "shortest_distance_to_its_periodic_images_ang": 6.07}, "parts_of_the_energy_eV": {"straining_the_slab": 0.71, "straining_the_adsorbate": 0.74, "between_its_periodic_images_without_the_slab": -0.01, "joining_the_two_in_those_shapes": -3.57}, "rVV10's_term_within_the_whole_eV": -0.4, "bader_charges_e": {"net_on_the_adsorbate's_atoms": 0.13, "at_its_closest_bonds_before_and_after": {"adsorbate Cl (which had bonds to 1 Al)": [-0.85, -0.78], "surface Ti (which had bonds to 5 O)": [2.29, 2.32], "adsorbate Al (which had bonds to 2 C and 1 Cl)": [2.36, 2.44], "surface O (which had bonds to 2 Ti)": [-1.04, -1.35]}}, "dipole_of_the_free_adsorbate_debye": 2.09, "shift_of_the_vacuum_level_on_adsorption_eV": 0.3, "other_relaxed_structures": [{"binding": "Its Cl is bonded to 1 Ti of the surface; 1 of its C is bonded to 1 Ti of the surface; its Al is bonded to 2 O of the surface.", "closest_bonds": ["adsorbate Cl (which had bonds to 1 Al) to surface Ti (which had bonds to 5 O), 2.44 Å", "adsorbate C (which had bonds to 1 Al and 3 H) to surface Ti (which had bonds to 5 O), 2.23 Å"], "energy_from_the_same_zero_eV": -1.74}, {"binding": "It is split into CH3AlCl (bonded to the surface's O and Ti) and CH3 (bonded to the surface's O). Within the adsorbate 1 Al–C bond opened. Within the slab 1 Ti–O bond opened.", "energy_from_the_same_zero_eV": -1.71}], "structure": {"about": "In Å, from the slab's nearest atom, with z along the outward normal.", "cell_ang": [[11.325, 0.0, 0.0], [0.0, 10.247, 0.0], [0.0, 0.0, 34.0]], "adsorbate": ["Al 0.01 0.78 1.67", "C 0.43 -0.65 2.92", "H 1.36 -1.15 2.65", "H -0.36 -1.42 2.94", "H 0.54 -0.29 3.95", "C -1.56 1.96 1.82", "H -1.93 2.03 2.85", "H -2.42 1.60 1.24", "H -1.32 3.00 1.55", "Cl 1.77 2.22 1.60"], "nearest_atoms_of_the_slab": ["O 0.00 0.00 0.00", "Ti -1.94 3.42 -0.80", "O -3.80 -0.08 -0.02", "Ti 1.87 3.41 -0.68", "O -1.90 5.05 0.03", "O -0.04 2.94 -0.77", "O -3.82 2.91 -0.64", "O -1.93 1.48 -1.47", "Ti -3.81 1.08 -1.45", "O 3.77 2.93 -0.68", "O 1.86 1.50 -1.51", "O 1.85 5.07 0.06", "Ti -0.02 1.18 -1.58", "O 3.74 -0.07 -0.03", "O 1.85 -2.17 -0.65", "Ti -0.02 -1.69 -0.89", "Ti 3.74 1.09 -1.45"]}}, "orbital_levels_from_the_vacuum_eV": {"about": "A thin slab's edges differ from a thick crystal's, and may be those of either face. An empty level within 1.2 eV of the vacuum is left out.", "r²SCAN+rVV10": {"clean_slab_over_the_whole_zone": {"highest_filled": -7.73, "lowest_empty": -4.96}, "free_adsorbate": {"highest_filled": -6.88}, "clean_slab_on_the_mesh": {"highest_filled": -7.85, "lowest_empty": -4.96}, "with_the_adsorbate_on_the_mesh": {"highest_filled": -6.81, "lowest_empty": -5.26, "shares_of_those_on_the_adsorbate": [0.95, 0.0]}}, "HSE06": {"clean_slab_over_the_whole_zone": {"highest_filled": -8.46, "lowest_empty": -4.55}, "free_adsorbate": {"highest_filled": -7.51}, "clean_slab_on_the_mesh": {"highest_filled": -8.58, "lowest_empty": -4.55}, "with_the_adsorbate_on_the_mesh": {"highest_filled": -7.41, "lowest_empty": -4.88, "shares_of_those_on_the_adsorbate": [0.95, 0.0]}}}, "runs_below": "They are those on the slab with its adsorbate, and any that ran out of memory. The references' had like inputs, and are left out with their warnings. The first steps were stopped after six on purpose, which the DFT code can call a failure.", "run_times": ["relaxations with a learned potential, and not DFT (154 atoms): 33 s on one shared H100.", "search for poses with the learned potential PET-MAD-S 1.6.0 and D3 (154 atoms): 2,029 s on 16 vCPUs (AMD EPYC).", "r²SCAN+rVV10 first steps from several poses in the DFT code, 3 runs (154 atoms): 201 to 533 s each on 8 vCPUs (AMD EPYC).", "r²SCAN+rVV10 relaxation, 4 runs (154 atoms): 127 to 357 s each on 8 vCPUs (AMD EPYC).", "run in the DFT code that needed more memory, 4 runs: 62 to 299 s each on 8 vCPUs (AMD EPYC, Intel Xeon).", "r²SCAN+rVV10 single point, 6 runs (154 atoms): 165 to 801 s each on 16 vCPUs (AMD EPYC, AMD EPYC 9755).", "rev-vdW-DF2 and RPBE single points (154 atoms): 74 s on 8 vCPUs (AMD EPYC).", "HSE06 single point (154 atoms): 18 s on one H200.", "ωB97M-V single point (154 atoms): 30 s on one H200."]}